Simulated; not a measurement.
{"formula": "Ba4OI6", "space_group": "P6_3mc", "property": "infrared spectrum", "method": {"name": "r²SCAN+rVV10, from the harmonic vibrations at Γ and the Born charges, with the response to a field in r²SCAN", "program": "dft", "known_error": "In our tests of r²SCAN on 200 measured infrared and Raman lines of 41 crystals, half of the frequencies were within 1.6% and nine in ten within 7%, soft ones worst, but no intensity was compared with a measurement."}, "notes": ["By symmetry, the optical modes are 11E2, seen in Raman spectra alone; 7A1 + 10E1, seen in both Raman and infrared spectra; and 3A2 + 8B1 + 3B2, seen in neither.", "Only a few kinds of bond are examined in naming a mode's motion, so it may also stretch others.", "The lines are at their harmonic, transverse frequencies. Stability away from Γ wasn't calculated. Intensities are areas, averaged over directions and for a mole of the formula as it's written. A relative one has the largest as 100, and is null where symmetry forbids the line. Brackets give the direction of the field that is absorbed. Only the main shares of the kinetic energy are given.", "The values leave out spin–orbit coupling.", "The remaining notes are on the crystal's structure and ground state.", "The gap of a halide in r²SCAN+rVV10 is typically 25 to 35% too narrow, by our tests.", "With spin–orbit coupling a gap in r²SCAN+rVV10 is usually too narrow, so it needn't be nearer the real one than the gap without."], "caution": "The crystal's structure or ground state is in some doubt; see the notes after the results.", "values": {"infrared_active_lines": 17, "strongest_line_cm-1": 290, "its_intensity_km_per_mol": 1040, "total_intensity_km_per_mol": 2265, "highest_polar_longitudinal_frequency_cm-1": 318, "lines": [{"frequency_cm-1": 36, "symmetry": "E2", "relative_intensity": null, "raman_active": true, "kinetic_energy": "I 57%, Ba 42%"}, {"frequency_cm-1": 43, "symmetry": "E2", "relative_intensity": null, "raman_active": true, "kinetic_energy": "I 76%, Ba 24%"}, {"frequency_cm-1": 43, "symmetry": "E1 (⊥ c)", "relative_intensity": 0, "raman_active": true, "kinetic_energy": "I 79%, Ba 21%"}, {"frequency_cm-1": 43, "symmetry": "B1", "relative_intensity": null, "raman_active": false, "kinetic_energy": "I 71%, Ba 28%"}, {"frequency_cm-1": 49, "symmetry": "E1 (⊥ c)", "relative_intensity": 0, "raman_active": true, "kinetic_energy": "I 69%, Ba 31%"}, {"frequency_cm-1": 51, "symmetry": "B2", "relative_intensity": null, "raman_active": false, "kinetic_energy": "Ba 52%, I 48%"}, {"frequency_cm-1": 52, "symmetry": "E2", "relative_intensity": null, "raman_active": true, "kinetic_energy": "I 56%, Ba 43%"}, {"frequency_cm-1": 55, "symmetry": "A2", "relative_intensity": null, "raman_active": false, "kinetic_energy": "Ba 58%, I 42%"}, {"frequency_cm-1": 56, "symmetry": "E2", "relative_intensity": null, "raman_active": true, "kinetic_energy": "I 55%, Ba 44%"}, {"frequency_cm-1": 57, "symmetry": "B1", "relative_intensity": null, "raman_active": false, "kinetic_energy": "I 67%, Ba 32%"}, {"frequency_cm-1": 57, "symmetry": "A1 (∥ c)", "relative_intensity": 1, "raman_active": true, "kinetic_energy": "I 92%"}, {"frequency_cm-1": 59, "symmetry": "B2", "relative_intensity": null, "raman_active": false, "kinetic_energy": "I 82%, Ba 18%"}, {"frequency_cm-1": 64, "symmetry": "E1 (⊥ c)", "relative_intensity": 1, "raman_active": true, "kinetic_energy": "Ba 60%, I 40%"}, {"frequency_cm-1": 64, "symmetry": "E2", "relative_intensity": null, "raman_active": true, "kinetic_energy": "I 82%, Ba 18%"}, {"frequency_cm-1": 67, "symmetry": "B1", "relative_intensity": null, "raman_active": false, "kinetic_energy": "I 85%"}, {"frequency_cm-1": 70, "symmetry": "A2", "relative_intensity": null, "raman_active": false, "kinetic_energy": "I 90%"}, {"frequency_cm-1": 71, "symmetry": "E2", "relative_intensity": null, "raman_active": true, "kinetic_energy": "I 89%"}, {"frequency_cm-1": 71, "symmetry": "A1 (∥ c)", "relative_intensity": 1, "raman_active": true, "kinetic_energy": "I 95%"}, {"frequency_cm-1": 71, "symmetry": "E1 (⊥ c)", "relative_intensity": 0, "raman_active": true, "kinetic_energy": "I 81%, Ba 19%"}, {"frequency_cm-1": 74, "symmetry": "E1 (⊥ c)", "relative_intensity": 18, "raman_active": true, "kinetic_energy": "I 64%, Ba 36%"}, {"frequency_cm-1": 74, "symmetry": "A1 (∥ c)", "relative_intensity": 0, "raman_active": true, "kinetic_energy": "I 92%"}, {"frequency_cm-1": 80, "symmetry": "E2", "relative_intensity": null, "raman_active": true, "kinetic_energy": "I 64%, Ba 36%"}, {"frequency_cm-1": 84, "symmetry": "E1 (⊥ c)", "relative_intensity": 0, "raman_active": true, "kinetic_energy": "I 86%"}, {"frequency_cm-1": 84, "symmetry": "A1 (∥ c)", "relative_intensity": 15, "raman_active": true, "kinetic_energy": "Ba 58%, I 41%"}, {"frequency_cm-1": 87, "symmetry": "B1", "relative_intensity": null, "raman_active": false, "kinetic_energy": "I 81%, Ba 19%"}, {"frequency_cm-1": 90, "symmetry": "B1", "relative_intensity": null, "raman_active": false, "kinetic_energy": "I 78%, Ba 22%"}, {"frequency_cm-1": 93, "symmetry": "E1 (⊥ c)", "relative_intensity": 9, "raman_active": true, "kinetic_energy": "Ba 62%, I 37%"}, {"frequency_cm-1": 96, "symmetry": "E2", "relative_intensity": null, "raman_active": true, "kinetic_energy": "I 56%, Ba 44%"}, {"frequency_cm-1": 98, "symmetry": "E1 (⊥ c)", "relative_intensity": 4, "raman_active": true, "kinetic_energy": "Ba 79%, I 21%"}, {"frequency_cm-1": 100, "symmetry": "A2", "relative_intensity": null, "raman_active": false, "kinetic_energy": "I 68%, Ba 32%"}, {"frequency_cm-1": 101, "symmetry": "E2", "relative_intensity": null, "raman_active": true, "kinetic_energy": "Ba 54%, I 46%"}, {"frequency_cm-1": 104, "symmetry": "A1 (∥ c)", "relative_intensity": 5, "raman_active": true, "kinetic_energy": "Ba 78%, I 21%"}, {"frequency_cm-1": 105, "symmetry": "E1 (⊥ c)", "relative_intensity": 9, "raman_active": true, "kinetic_energy": "I 66%, Ba 34%"}, {"frequency_cm-1": 107, "symmetry": "B2", "relative_intensity": null, "raman_active": false, "kinetic_energy": "I 70%, Ba 30%"}, {"frequency_cm-1": 107, "symmetry": "B1", "relative_intensity": null, "raman_active": false, "kinetic_energy": "Ba 85%"}, {"frequency_cm-1": 108, "symmetry": "E2", "relative_intensity": null, "raman_active": true, "kinetic_energy": "Ba 82%, I 18%"}, {"frequency_cm-1": 137, "symmetry": "A1 (∥ c)", "relative_intensity": 0, "raman_active": true, "kinetic_energy": "Ba 99%"}, {"frequency_cm-1": 141, "symmetry": "B1", "relative_intensity": null, "raman_active": false, "kinetic_energy": "Ba 97%"}, {"frequency_cm-1": 288, "symmetry": "A1 (∥ c)", "relative_intensity": 53, "raman_active": true, "kinetic_energy": "O 97%", "motion": "stretches Ba–O"}, {"frequency_cm-1": 289, "symmetry": "B1", "relative_intensity": null, "raman_active": false, "kinetic_energy": "O 97%", "motion": "stretches Ba–O"}, {"frequency_cm-1": 290, "symmetry": "E1 (⊥ c)", "relative_intensity": 100, "raman_active": true, "kinetic_energy": "O 97%", "motion": "stretches Ba–O"}, {"frequency_cm-1": 294, "symmetry": "E2", "relative_intensity": null, "raman_active": true, "kinetic_energy": "O 97%", "motion": "stretches Ba–O"}]}, "structure": {"cell": {"a": 10.879, "c": 8.428}, "sites": [["Ba", "2b", "1/3", "2/3", 0], ["Ba", "6c", 0.2041, 0.7959, 0.393], ["O", "2b", "1/3", "2/3", 0.2989], ["I", "6c", 0.1363, 0.8637, 0.0083], ["I", "6c", 0.4679, 0.5321, 0.6966]], "relaxed_in": "r²SCAN+rVV10", "starting_structure": "a measured one from the Crystallography Open Database"}, "ground_state": {"method": "r²SCAN+rVV10", "program": "dft", "energy_above_hull_meV_per_atom": 0, "magnetic_order": "none"}, "notes_on_the_results": {"notes": ["The Born charges, as means over directions and each element's atoms, are 2.66 for Ba, −2.78 for O and −1.31 for I. A line's dipole needn't follow from the mean Born charges, since their principal values run from −1.62 to −0.94 for I.", "The remaining notes are on the crystal's structure and ground state.", "The ground state's band edges weren't searched for again with spin–orbit coupling, so its gap with that may be too wide."]}, "run_times": {"this_property": ["r²SCAN+rVV10 finite-difference Γ-point phonons with their ground state (22 atoms, 3×3×3 k-mesh): 4.2 min on 16 vCPUs (AMD EPYC).", "r²SCAN DFPT permittivity and Born charges with their ground state (22 atoms, 3×3×3 k-mesh, further k-points of its own for the field's response): 55 s on 16 vCPUs (AMD EPYC).", "Together these used 82 vCPU-minutes."]}}